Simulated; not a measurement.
{"formula": "LaMg6Ag4", "space_group": "P-6m2", "property": "plasma frequency and Fermi velocity", "method": {"name": "r²SCAN", "program": "The DFT code and BoltzTraP2 26.3.1", "known_error": "In our tests on 28 metals, its plasma frequencies missed the measured ones by 13% in the median and were mostly too high, most of all in the magnets Fe and FeSn, at 1.7 and 2.6 times the measured."}, "notes": ["BoltzTraP2 interpolated the bands from 528 irreducible k-points. The sums over the Fermi surface are at 300 K, without spin–orbit coupling. The plasma frequency is Drude's, unscreened. All electrons are taken to have one mean free path λ, which isn't calculated. Correlations that make electrons heavier are left out."], "values": {"plasma_frequency_eV": 4.66, "rms_fermi_velocity_1e5_m_per_s": 5.84, "resistivity_times_mean_free_path_1e-16_ohm_m2": 14.6, "lowest_plasma_frequency_eV": 3.99, "highest_plasma_frequency_eV": 5.77, "resistivity_times_mean_free_path_along_best_axis_1e-16_ohm_m2": 9.76, "resistivity_times_mean_free_path_along_worst_axis_1e-16_ohm_m2": 19.3}, "structure": {"cell": {"a": 7.919, "c": 4.375}, "sites": [["La", "1a", 0, 0, 0], ["Mg", "3j", 0.5331, 0.4669, 0], ["Mg", "3k", 0.2016, 0.7984, 0.5], ["Ag", "1c", "1/3", "2/3", 0], ["Ag", "3k", 0.7972, 0.2028, 0.5]], "relaxed_in": "r²SCAN", "starting_structure": "a calculated one from the Alexandria database"}, "ground_state": {"method": "r²SCAN", "program": "dft", "energy_above_hull_meV_per_atom": 21, "magnetic_order": "none"}, "notes_on_the_results": {"notes": ["The plasma frequency is 3.99 eV in the ab plane and 5.77 along c, with a root mean square of 4.66. On their own k-mesh, these sums have 0.53 states per eV and atom at the Fermi level.", "The resistivity times λ is 19.3 × 10⁻¹⁶ Ω m² in the ab plane and 9.76 along c, with a harmonic mean of 14.6."]}, "run_times": {"this_property": ["r²SCAN single point with band energies (11 atoms, 225 k-points, bands at 42 k-points): 21 s on 4 vCPUs (AMD EPYC).", "r²SCAN single point with band energies, 6 runs (11 atoms, 225 k-points): from 11 s (bands at 96 k-points) to 30 s (bands at 528 k-points) on 16 vCPUs (AMD EPYC), summing to 2.0 min.", "BoltzTraP2, band interpolation and Boltzmann transport, 4 runs (11 atoms, 7 bands): from 7 s (96 irreducible k-points) to 12 s (528 irreducible k-points) on 4 vCPUs (Intel Xeon), summing to 38 s.", "Together these used 37 vCPU-minutes."]}}